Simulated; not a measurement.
{"formula": "VPd3", "space_group": "I4/mmm", "property": "surface energy and work function", "of": {"face": "(1 0 1)", "termination": "half a plane of Pd, with Pd at 0.86 Å and V at 1.73 Å beneath it as cut"}, "method": {"name": "r²SCAN on a slab", "program": "dft", "known_error": "In our r²SCAN tests on four faces of Fe and Ni, work functions were 0.25 to 1.0 eV too low, and Fe's mean surface energy matched measurement; other magnets' are untested."}, "notes": ["The slab was started in the crystal's magnetic order, and no other was tried at the face.", "The surface stress is rough: in our test on one face of a metal, it went from 0.8 to 1.9 N/m with the mesh and the thickness.", "The moments are sizes, for each element's outermost atoms, however deep those lie. Each is within a sphere whose radius is about 0.4 of its atom's shortest bond, so a change in that bond at the face changes the value by that alone.", "The cut leaves half of one plane on each side, and a face that ends in a whole plane can have very different values.", "The cut breaks 35.7 Pd–Pd (2.72 to 2.74 Å) and 23.8 V–Pd (2.72 to 2.74 Å) bonds per nm², for the two new faces together.", "The slab is bare and stoichiometric. A learned potential (PET-OMat) chose its cut and starting positions, from which r²SCAN relaxed it. A reconstruction may have been missed, and no other thickness was tried.", "The remaining notes are on the crystal's structure and ground state.", "r²SCAN can give a metal moments that are too large, or that the real one lacks, and can choose the wrong order."], "caution": "Some of these results are doubtful; see the notes after them.", "structure": {"cell": {"a": 3.849, "c": 7.826}, "sites": [["V", "2a", 0, 0, 0], ["Pd", "2b", 0, 0, 0.5], ["Pd", "4d", 0, 0.5, 0.25]], "relaxed_in": "r²SCAN", "starting_structure": "a measured one from the Crystallography Open Database", "slab": {"atoms": 48, "thickness_A": 10.4, "surface_cell": {"a": 7.7, "b": 9.54, "gamma": 113.9}}}, "values": {"surface_energy_J_per_m2": 2.07, "work_function_eV": 4.55, "tensile_surface_stress_averaged_over_directions_N_per_m": 2.2, "outer_atoms_move_out_from_slab_middle_A": {"Pd": -0.07}, "moment_within_spheres_of_topmost_atoms_μB": {"V": 1.86}, "their_moment_within_spheres_in_the_crystal_μB": {"V": 1.61}}, "ground_state": {"method": "r²SCAN", "program": "dft", "energy_above_hull_meV_per_atom": 0, "magnetic_order": "antiferromagnetic"}, "notes_on_the_results": {"notes": ["The final run, on a finer mesh than the relaxation's, leaves forces of up to 0.09 eV/Å, so the moves are rough.", "Another cut of this face gives 2.08 J/m², as the mean of its two sides."]}, "run_times": {"this_property": ["The learned potential PET-OMat, screening and relaxations of candidate slabs, 3 runs (at most 96 atoms): from 23 s (1 face) to 2.0 min (13 faces) on 16 vCPUs (Intel Xeon), summing to 2.9 min.", "r²SCAN relaxation in a fixed cell, 4 runs (spin-polarised, cell with vacuum): from 8.6 min (24 atoms, 56 k-points, 4 steps) to 41 min (24 atoms, 49 k-points, 4 steps) on 16 vCPUs (AMD EPYC), summing to 89 min.", "r²SCAN relaxation in a fixed cell (24 atoms, 40 k-points, spin-polarised, cell with vacuum, 4 steps): 47 min on 32 vCPUs (AMD EPYC).", "r²SCAN single point, 7 runs (spin-polarised): from 1.7 min (8 atoms, 1,824 k-points) to 30 min (24 atoms, 96 k-points, cell with vacuum) on 16 vCPUs (AMD EPYC), summing to 52 min.", "r²SCAN single point, 2 runs (spin-polarised, cell with vacuum): 23 min (24 atoms, 100 k-points) and 35 min (48 atoms, 48 k-points) on 32 vCPUs (Intel Xeon).", "r²SCAN relaxation in a fixed cell, with its SCF unconverged, 2 runs (24 atoms, spin-polarised, cell with vacuum): 13 min (49 k-points) and 20 min (40 k-points) on 16 vCPUs (AMD EPYC).", "r²SCAN single point, with its SCF unconverged (24 atoms, 100 k-points, spin-polarised, cell with vacuum): 14 min on 16 vCPUs (AMD EPYC).", "r²SCAN single point, with its SCF unconverged (48 atoms, 48 k-points, spin-polarised, cell with vacuum): 17 min on 32 vCPUs (AMD EPYC).", "r²SCAN single point, out of memory (48 atoms, 48 k-points, spin-polarised, cell with vacuum): 2 s on 32 vCPUs (Intel Xeon).", "Together these used 115 vCPU-hours.", "These runs were for 5 cuts of its faces together."]}}